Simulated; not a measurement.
{"material": "amorphous SiO₂/largely crystalline HfO₂ with an oxide layer of 50% Nb and 50% Sc, at 10.9×10¹⁴ cations/cm²", "family": "thinner and thicker dipole layers between amorphous silica and largely crystalline hafnia", "design": {"dopant": "Nb", "codopant": "Sc", "share": 50, "cations": 12}, "added_cations_1e14_per_cm2": {"Nb": 5.44, "Sc": 5.44}, "method": "Learned potentials made this structure. NEP89 quenched the two films, and PET-MAD relaxed them, and then, with every mass set to 25 u, melted the middle of the stack at 5000 K, held it at 3200 K for 4.5 ps, cooled it to 1400 K in 9 ps and then to 100 K, and relaxed it. r²SCAN at 500 eV (PAW, Γ point, dipole correction) then relaxed it for up to 12 steps, towards 0.12 eV/Å. Atoms tagged 0 stayed where the potentials put them, and those tagged 2 moved as one body. The undoped stacks' and crystalline oxides' values were calculated beforehand in the DFT code, with the same PAW files. A threshold shift is the vacuum step of a blank, which is the same stack with a layer of HfO₂, less this stack's. The blank's layer has as many cations as this one. What HSE06 adds to the blank is taken from a blank with eight. No cell was tested for whether bonds still join the silica to the hafnia.", "check_against_measurements": "At this dose the method failed its check. With La, Al and Y, mean shifts from the blank were 0.37 V off, where predicting no shift gives 0.29, though the three came out in the measured order. From the stack with no layer, which wasn't the check's zero, they were 0.20 V off. The measured values were interpolated or scaled from other doses, and the other elements and quantities are unchecked at this one. No measured shift was compared for Nb. Measured with Sc alone, in other stacks: −0.05 V for a whole film of its oxide, with fixed charge taken out (Adachi et al., ECS Transactions 11(4), 157, 2007).", "limits": "There is no silicon channel, gate metal or fixed charge, and the layer was put at the interface by hand. The potentials have no explicit long-range electrostatics. PET-MAD's energies favour large dipoles more than r²SCAN's do, so it probably exaggerates differences between layers. The slab's free faces can set its gap. The melt's height is fixed by an assumed volume for each oxide, which the added thickness mostly repeats.", "note": "This is one small glass. Its step scatters from glass to glass by 0.6 to 1.2 V, depending on the layer, so only the mean of many is a prediction. A state's shares are as the DFT code divides it among the atoms, and another division would give other shares.", "zero_of_the_shifts": "The blank only adds HfO₂ to HfO₂, which should shift nothing, yet its vacuum step lies 0.41 ± 0.05 V from that of the stack with no layer, for an unknown cause. So the zero of these shifts is unsure by about that much, and those from the blank were mostly more negative than the measured ones. This layer's mean shift is negative from the blank and positive from the stack with no layer, so the calculation doesn't show which way it moves a threshold.", "threshold_shift_of_all_cells_V": {"mean": -0.199, "standard_error": 0.065, "cells": 128, "mean_from_the_stack_with_no_layer": 0.211}, "r2SCAN": {"vacuum_step_hafnia_less_silica_eV": -1.337, "slab_gap_eV": 3.255, "highest_filled_state_shares": {"O": 0.95, "Si": 0.0, "Hf": 0.05, "Nb": 0.0, "Sc": 0.0}, "lowest_empty_state_shares": {"O": 0.34, "Si": 0.0, "Hf": 0.06, "Nb": 0.58, "Sc": 0.02}, "threshold_shift_V": 0.191, "largest_force_left_eV_per_angstrom": 0.183, "dopants": {"Nb": {"effective_coordination_number": 4.82, "oxygen_bond_angstrom": 1.926, "share_of_its_oxygens_on_Si": 0.19, "share_of_its_oxygens_on_Hf": 0.46}, "Sc": {"effective_coordination_number": 5.27, "oxygen_bond_angstrom": 2.081, "share_of_its_oxygens_on_Si": 0.15, "share_of_its_oxygens_on_Hf": 0.7}}, "Si_O_Si_bridges": 43, "oxygens_on_one_Si": 10, "O_O_bonds": 0}, "structure_from_the_learned_potentials": {"cell_angstrom": [10.5, 10.5, 30.0], "elements": "O Si Si O O Si Si O O Si O O Si O O O O O Si O O O O O O O O O Si O O Si O O O Si Si O O O Si O O O Si O O Si O O Si Si Si O Si O O O O Si O O Si Si Si O Si Si O O O O O O Hf O Hf Hf O O O O Hf Hf O Hf O O O O O O Hf Hf O O Hf Hf O O Hf O O Hf Hf O O O O Hf Hf O O Hf O O Hf O O O O O Hf O O Hf O Hf O Hf O O O O Hf O O O Hf O O O O Hf Nb O O O O Sc O O O O O Nb O O O O Nb O Nb Sc Nb O O O O Sc O Nb Sc Sc O O O O Sc O", "tags": "011101000001011010001111010101010000000011110111101000111001010111011001112211222121221112221211221122122221111211211122121212111222221211221121111111111111111111111111111111111111", "positions_angstrom": [[0.079, 10.281, 7.399], [7.614, 3.072, 10.827], [8.829, 7.91, 13.259], [1.119, 3.732, 9.607], [1.404, 2.57, 7.196], [7.02, 3.758, 8.68], [5.028, 10.358, 6.764], [2.867, 2.865, 5.085], [10.083, 4.404, 7.419], [9.795, 4.608, 5.808], [2.537, 8.238, 8.168], [8.452, 3.485, 9.463], [1.362, 2.436, 5.574], [9.689, 10.192, 11.652], [3.844, 8.781, 10.359], [9.0, 10.304, 5.24], [10.07, 8.786, 13.91], [5.268, 10.115, 8.343], [1.043, 3.939, 7.995], [8.203, 4.44, 5.456], [8.578, 9.4, 9.315], [7.932, 4.107, 12.01], [0.334, 2.126, 11.63], [0.376, 8.762, 9.818], [4.459, 1.349, 6.46], [6.514, 9.739, 16.784], [0.972, 0.906, 5.184], [5.91, 7.734, 9.261], [0.024, 10.211, 5.762], [0.406, 4.622, 12.078], [4.045, 9.175, 6.231], [3.882, 2.946, 12.774], [6.815, 3.069, 7.24], [0.403, 8.743, 5.241], [2.076, 5.134, 7.601], [9.358, 0.05, 8.452], [3.682, 5.298, 7.822], [0.218, 3.483, 5.047], [10.279, 6.094, 5.358], [7.656, 1.917, 5.121], [5.722, 6.18, 9.635], [5.763, 6.458, 13.894], [6.191, 3.109, 10.0], [2.698, 3.117, 11.68], [0.621, 7.326, 5.981], [4.232, 5.529, 9.336], [5.12, 1.864, 12.652], [5.312, 9.187, 9.722], [6.136, 9.873, 10.917], [2.228, 7.192, 5.77], [2.891, 7.717, 11.112], [4.264, 2.882, 5.931], [7.805, 0.562, 5.985], [8.265, 0.832, 7.531], [9.702, 1.19, 11.058], [6.733, 5.349, 8.661], [8.909, 7.829, 11.594], [6.435, 10.212, 5.981], [4.238, 3.925, 7.189], [5.039, 5.922, 12.558], [4.31, 6.599, 7.069], [1.881, 6.876, 10.109], [3.308, 7.849, 6.779], [1.174, 3.474, 11.224], [1.185, 7.737, 8.867], [9.976, 1.111, 9.482], [7.058, 3.302, 5.669], [9.48, 8.948, 10.604], [5.985, 5.974, 11.223], [5.545, 3.432, 5.052], [0.199, 7.421, 7.565], [8.125, 1.614, 11.377], [7.509, 5.86, 19.975], [3.744, 1.928, 19.477], [4.108, 3.79, 23.427], [0.226, 3.792, 24.902], [0.3, 5.461, 20.818], [10.439, 2.093, 20.848], [5.523, 5.545, 22.944], [2.994, 5.54, 23.139], [2.668, 0.288, 24.95], [5.323, 10.059, 14.219], [6.772, 2.039, 24.528], [8.154, 3.925, 19.1], [8.245, 5.54, 23.14], [6.772, 9.038, 24.528], [9.567, 9.881, 18.919], [9.454, 0.325, 21.414], [5.189, 6.7, 19.001], [7.917, 7.288, 24.951], [5.477, 3.793, 24.899], [5.521, 2.042, 22.942], [4.98, 3.301, 17.486], [1.523, 9.037, 24.529], [2.008, 10.303, 14.695], [8.946, 1.96, 19.363], [1.522, 5.538, 24.53], [4.109, 7.29, 23.429], [1.877, 0.292, 17.665], [0.741, 2.355, 16.387], [1.522, 2.039, 24.528], [0.227, 0.292, 24.901], [7.065, 7.117, 16.289], [9.36, 3.79, 23.427], [9.359, 7.291, 23.428], [0.226, 7.294, 24.904], [0.272, 2.043, 22.944], [3.385, 2.448, 14.273], [7.091, 8.737, 19.292], [5.603, 9.194, 20.759], [5.619, 5.353, 20.723], [2.995, 9.039, 23.14], [1.828, 8.707, 19.987], [7.646, 0.22, 18.527], [7.918, 0.288, 24.95], [1.262, 0.556, 20.54], [5.509, 2.029, 20.651], [6.353, 2.131, 18.573], [2.667, 7.286, 24.952], [2.994, 2.041, 23.138], [4.308, 9.195, 19.239], [8.244, 9.04, 23.139], [6.94, 6.929, 18.349], [2.668, 3.789, 24.953], [10.067, 5.045, 18.937], [9.358, 0.29, 23.426], [2.183, 5.646, 19.99], [2.816, 0.038, 19.406], [4.293, 0.234, 21.295], [4.108, 0.29, 23.427], [5.476, 0.294, 24.9], [0.273, 5.544, 22.945], [8.244, 2.041, 23.138], [5.476, 7.293, 24.903], [0.001, 9.252, 20.661], [0.273, 9.043, 22.943], [9.95, 7.304, 21.149], [1.484, 3.602, 21.187], [6.773, 5.538, 24.529], [5.523, 9.043, 22.945], [4.568, 7.277, 21.296], [2.704, 3.76, 17.812], [7.918, 3.788, 24.952], [5.318, 1.571, 14.76], [3.016, 6.392, 16.163], [4.424, 7.897, 15.868], [1.311, 5.274, 16.226], [4.584, 4.406, 12.912], [6.713, 0.41, 20.466], [10.431, 1.053, 17.906], [8.005, 4.453, 14.743], [7.489, 8.725, 13.711], [9.838, 2.982, 14.094], [2.59, 7.163, 17.686], [6.858, 4.799, 17.71], [2.771, 3.682, 19.768], [4.262, 1.565, 16.571], [1.955, 8.646, 12.103], [4.211, 3.763, 21.366], [2.093, 7.291, 14.674], [1.429, 8.804, 13.878], [9.194, 6.421, 13.7], [9.29, 4.511, 13.28], [6.69, 0.061, 12.653], [6.047, 8.641, 15.401], [3.696, 6.751, 12.121], [9.211, 3.612, 17.162], [6.16, 3.119, 15.799], [4.617, 4.374, 19.197], [8.371, 2.505, 15.476], [8.674, 0.951, 16.911], [0.572, 4.006, 17.395], [6.428, 5.297, 15.5], [3.271, 7.365, 19.563], [7.267, 1.323, 14.206], [9.448, 3.918, 21.229], [0.892, 2.69, 19.004], [4.415, 5.112, 16.253], [2.384, 1.363, 15.91], [6.776, 3.608, 20.72]]}, "structure_after_r2SCAN": {"cell_angstrom": [10.5, 10.5, 30.0], "elements": "O Si Si O O Si Si O O Si O O Si O O O O O Si O O O O O O O O O Si O O Si O O O Si Si O O O Si O O O Si O O Si O O Si Si Si O Si O O O O Si O O Si Si Si O Si Si O O O O O O Hf O Hf Hf O O O O Hf Hf O Hf O O O O O O Hf Hf O O Hf Hf O O Hf O O Hf Hf O O O O Hf Hf O O Hf O O Hf O O O O O Hf O O Hf O Hf O Hf O O O O Hf O O O Hf O O O O Hf Nb O O O O Sc O O O O O Nb O O O O Nb O Nb Sc Nb O O O O Sc O Nb Sc Sc O O O O Sc O", "tags": "011101000001011010001111010101010000000011110111101000111001010111011001112211222121221112221211221122122221111211211122121212111222221211221121111111111111111111111111111111111111", "positions_angstrom": [[0.079, 10.281, 7.399], [7.596, 3.047, 10.793], [8.873, 7.889, 13.247], [1.058, 3.746, 9.59], [1.404, 2.57, 7.196], [7.011, 3.756, 8.675], [5.028, 10.358, 6.764], [2.867, 2.865, 5.085], [10.083, 4.404, 7.419], [9.795, 4.608, 5.808], [2.537, 8.238, 8.168], [8.444, 3.482, 9.441], [1.362, 2.436, 5.574], [9.706, 10.205, 11.652], [3.832, 8.785, 10.342], [9.0, 10.304, 5.24], [10.123, 8.754, 13.907], [5.268, 10.115, 8.343], [1.043, 3.939, 7.995], [8.203, 4.44, 5.456], [8.602, 9.39, 9.321], [7.821, 4.14, 11.934], [0.398, 2.121, 11.616], [0.416, 8.811, 9.798], [4.459, 1.349, 6.46], [6.301, 9.596, 16.789], [0.972, 0.906, 5.184], [5.891, 7.727, 9.234], [0.024, 10.211, 5.762], [0.217, 4.655, 12.002], [4.045, 9.175, 6.231], [3.733, 3.115, 12.791], [6.815, 3.069, 7.24], [0.403, 8.743, 5.241], [2.076, 5.134, 7.601], [9.358, 0.05, 8.452], [3.682, 5.298, 7.822], [0.218, 3.483, 5.047], [10.279, 6.094, 5.358], [7.656, 1.917, 5.121], [5.703, 6.181, 9.634], [5.665, 6.65, 13.851], [6.179, 3.066, 9.959], [2.632, 3.42, 11.658], [0.621, 7.326, 5.981], [4.217, 5.525, 9.337], [4.864, 1.958, 12.609], [5.305, 9.181, 9.706], [6.149, 9.849, 10.886], [2.228, 7.192, 5.77], [2.852, 7.732, 11.07], [4.264, 2.882, 5.931], [7.805, 0.562, 5.985], [8.265, 0.832, 7.531], [9.733, 1.207, 11.057], [6.716, 5.344, 8.671], [9.004, 7.81, 11.586], [6.435, 10.212, 5.981], [4.238, 3.925, 7.189], [4.977, 6.001, 12.545], [4.31, 6.599, 7.069], [1.847, 6.869, 10.083], [3.308, 7.849, 6.779], [1.085, 3.554, 11.202], [1.178, 7.751, 8.852], [9.984, 1.11, 9.478], [7.058, 3.302, 5.669], [9.526, 8.958, 10.603], [5.941, 6.007, 11.229], [5.545, 3.432, 5.052], [0.199, 7.421, 7.565], [8.166, 1.633, 11.362], [7.125, 5.842, 19.786], [3.381, 2.062, 19.137], [3.649, 3.854, 23.182], [-0.233, 3.857, 24.657], [-0.107, 5.535, 20.576], [10.093, 2.146, 20.621], [5.064, 5.609, 22.7], [2.535, 5.604, 22.894], [2.209, 0.353, 24.705], [5.209, 9.954, 14.097], [6.313, 2.103, 24.283], [7.699, 3.859, 18.964], [7.786, 5.604, 22.895], [6.314, 9.103, 24.283], [9.237, 9.847, 18.699], [9.069, 0.373, 21.17], [4.86, 6.772, 18.802], [7.458, 7.352, 24.706], [5.018, 3.857, 24.655], [5.062, 2.107, 22.697], [4.757, 3.289, 17.304], [1.064, 9.102, 24.284], [2.08, 10.223, 14.637], [8.659, 1.959, 19.155], [1.064, 5.603, 24.285], [3.65, 7.354, 23.184], [1.54, 0.337, 17.461], [0.402, 2.372, 16.221], [1.063, 2.103, 24.283], [-0.232, 0.357, 24.656], [6.926, 7.042, 16.165], [8.901, 3.854, 23.183], [8.9, 7.356, 23.183], [-0.233, 7.358, 24.659], [-0.187, 2.108, 22.699], [3.121, 2.562, 14.215], [6.794, 8.707, 19.298], [5.209, 9.23, 20.538], [5.195, 5.418, 20.491], [2.536, 9.103, 22.895], [1.472, 8.781, 19.736], [7.357, 0.134, 18.364], [7.459, 0.353, 24.705], [0.896, 0.621, 20.312], [5.08, 2.084, 20.449], [6.121, 2.282, 18.443], [2.208, 7.351, 24.707], [2.535, 2.106, 22.894], [3.953, 9.26, 18.998], [7.785, 9.105, 22.895], [6.636, 6.977, 18.2], [2.21, 3.853, 24.708], [9.747, 5.117, 18.683], [8.899, 0.355, 23.182], [1.821, 5.756, 19.867], [2.472, 0.113, 19.197], [3.852, 0.327, 21.041], [3.649, 0.355, 23.182], [5.017, 0.358, 24.655], [-0.185, 5.608, 22.7], [7.786, 2.105, 22.893], [5.017, 7.357, 24.658], [-0.346, 9.297, 20.455], [-0.186, 9.107, 22.699], [9.551, 7.366, 20.907], [1.096, 3.696, 20.973], [6.314, 5.603, 24.284], [5.064, 9.107, 22.7], [4.132, 7.34, 21.061], [2.155, 4.287, 17.562], [7.46, 3.853, 24.707], [5.074, 1.484, 14.592], [2.526, 5.976, 16.112], [4.269, 7.787, 15.882], [0.695, 5.213, 15.794], [4.576, 4.502, 13.036], [6.268, 0.464, 20.201], [10.103, 1.068, 17.699], [7.776, 4.439, 14.612], [7.532, 8.704, 13.643], [9.62, 2.932, 13.963], [2.183, 7.065, 17.447], [6.486, 4.822, 17.532], [2.345, 3.81, 19.522], [3.977, 1.585, 16.42], [1.929, 8.655, 12.076], [3.754, 3.829, 21.109], [2.065, 7.098, 14.568], [1.478, 8.7, 13.871], [9.146, 6.409, 13.75], [9.144, 4.522, 13.237], [6.737, -0.154, 12.679], [5.794, 8.488, 15.335], [3.619, 6.742, 12.068], [8.761, 3.547, 17.036], [5.96, 3.016, 15.649], [4.218, 4.44, 18.938], [8.093, 2.457, 15.311], [8.358, 0.914, 16.733], [0.08, 4.056, 17.16], [6.194, 5.253, 15.381], [2.9, 7.44, 19.29], [7.045, 1.277, 14.053], [9.037, 3.964, 20.958], [0.625, 2.768, 18.766], [4.146, 4.973, 16.036], [2.097, 1.404, 15.74], [6.331, 3.658, 20.595]]}, "run_times": ["melt and quench of 2 cells with the learned potential PET-MAD, 64 runs (180 atoms): 2,268 to 5,567 s each on 4 vCPUs (AMD EPYC, Intel Xeon).", "r²SCAN relaxation, 128 runs (180 atoms): 93 to 1,139 s each on 16 vCPUs (AMD EPYC, Intel Xeon).", "HSE06 single point, 4 runs (180 atoms): 490 to 1,133 s each on 16 vCPUs (AMD EPYC, Intel Xeon)."]}